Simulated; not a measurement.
{"formula": "CaAu2Br8", "space_group": "I422", "property": "spin–orbit splittings at the band edges", "method": {"name": "r²SCAN with spin–orbit coupling", "program": "dft", "known_error": "In our tests on 11 semiconductors with no atom heavier than tellurium, r²SCAN's split-off energies were typically 5% under the measured ones (in Carrier and Wei, arXiv:cond-mat/0403409), while its gaps are usually too narrow, and its spin splittings have had only one test against measurement (Sakano et al., arXiv:1205.3005)."}, "notes": ["The bands, and so the gap, were made self-consistent with spin–orbit coupling, with no atom moved.", "Coordinates of k are in the reciprocal axes of the conventional cell."], "caution": "Some of these results are doubtful; see the notes after them.", "structure": {"cell": {"a": 7.157, "c": 12.714}, "sites": [["Ca", "2a", 0, 0, 0], ["Au", "4d", 0, 0.5, 0.25], ["Br", "16k", 0.1794, 0.3274, 0.8836]], "relaxed_in": "r²SCAN+rVV10", "starting_structure": "a guess, made by putting other elements into a structure that a learned potential had relaxed, and scaling its cell"}, "values": {"r²SCAN_gap_without_the_coupling_eV": 0.79, "r²SCAN_gap_with_the_coupling_eV": 0.71, "valence_top_at": "near k = (0, 0, 0.92)", "conduction_bottom_at": "zone-boundary point k = (0.5, 0.5, 0)", "valence_spin_splitting_meV": 8, "valence_spin_splitting_coefficient_α_eV_Å": 0.1, "conduction_spin_splitting_meV": 0, "conduction_spin_splitting_coefficient_α_eV_Å": "under 0.05"}, "ground_state": {"method": "r²SCAN+rVV10", "program": "dft", "energy_above_hull_meV_per_atom": 27, "magnetic_order": "none"}, "notes_on_the_results": {"notes": ["r²SCAN's gap with the coupling, 0.71 eV, is well under HSE06's with spin–orbit coupling, 1.37, which can make the spin splittings many times too large.", "Without the coupling, neither edge is a threefold level that lies clear of the other bands, so no split-off energy is given.", "Spins at the valence edge: the band's two branches lie 8.4 meV apart. The edge lies 0.041 Å⁻¹ from the zone-boundary point k = (0, 0, 1), where time reversal makes them meet, and under 1 meV higher than the band there. Near that point they part by 2αk, with a linear coefficient α of 0.10 eV Å along [0 0 1] and next to nothing across it. The spins keep mostly to one axis, along [0 0 1]. Their component along it makes up 100% of their squared length, with each direction of k weighted by its splitting squared. Rashba's pattern makes up 0% of the spins' squared length, with the same weights.", "Spins at the conduction edge: the band's two branches lie within 1 meV of each other. Near the zone-boundary point k = (0.5, 0.5, 0) they have no splitting that is linear in k, or one with a coefficient under 0.05 eV Å. The fit gives about 0.043, which is too small to be resolved here.", "The remaining notes are on the crystal's structure and ground state.", "In our tests on compounds of Rh, Ir, Pd, Pt or Au with oxygen or a halogen, so narrow a gap in r²SCAN+rVV10 was typically 45 to 65% narrower than HSE06's, which may itself be too wide."]}, "run_times": {"this_property": ["r²SCAN single point, 2 runs (11 atoms): 7 s (32 k-points) and 24 s (147 k-points) on 4 vCPUs.", "r²SCAN single point with band energies (11 atoms, 75 k-points, bands at 63 k-points): 9 s on 16 vCPUs (Intel Xeon).", "r²SCAN single point with band energies, 2 runs (11 atoms, 75 k-points): 14 s (bands at 15 k-points) and 19 s (bands at 36 k-points) on 4 vCPUs (AMD EPYC).", "r²SCAN+SOC single point with band energies (11 atoms, 75 k-points, with a search for the band edges over many further k-points): 65 s on 16 vCPUs (Intel Xeon).", "Together these used 24 vCPU-minutes."]}}